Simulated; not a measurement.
{"formula": "Ni5Zn", "space_group": "Pmmn", "property": "magnetocrystalline anisotropy and orbital moments", "method": {"name": "r²SCAN with spin–orbit coupling, in the projected form, by second variation, summed by tetrahedra, without the spins' canting", "program": "dft", "known_error": "On 20 ferromagnetic metals in our tests, given their measured structures and orders, it had the measured easy direction for 16 and the anisotropy constant within a factor of two for 10, but another order can reverse its sign. r²SCAN has no unique form for spins that can tilt. On 60 random magnets with small cells, in the DFT code but with smearing, older PAW data and coarser k-meshes, the spin–orbit part in its multicollinear form, which we trust less, differed from the projected form's by a median of 21%, and had the other sign for 6."}, "notes": ["The anisotropy is for 0 K, and includes the dipolar energy. We haven't tested the orbital moments against measurements.", "An element's sites are numbered as they come in the structure.", "The remaining notes are on the crystal's structure and ground state.", "r²SCAN can give a metal moments that are too large, or that the real one lacks, and can choose the wrong order."], "caution": "Some of these results are doubtful; see the notes after them.", "values": {"anisotropy_constant_MJ_per_m3": 0.11, "anisotropy_energy_meV_per_magnetic_atom": 0.009, "easy_axis": "b", "hard_axis": "a", "direction_is_clear_of_the_k_point_error": false, "spin_magnetisation_T": 0.47, "orbital_moments_μB": {"spins along b": {"Ni1": 0.039, "Ni2": 0.053, "Ni3": 0.036}, "spins along c": {"Ni1": 0.029, "Ni2": 0.05, "Ni3": 0.039}}}, "structure": {"origin_choice": 2, "cell": {"a": 3.512, "b": 7.454, "c": 4.966}, "sites": [["Ni", "2a", 0.25, 0.25, 0.1219], ["Ni", "4e", 0.25, 0.5818, 0.1226], ["Ni", "4e", 0.25, 0.5826, 0.6309], ["Zn", "2a", 0.25, 0.25, 0.6226]], "relaxed_in": "r²SCAN", "starting_structure": "a calculated one from the Alexandria database"}, "ground_state": {"method": "r²SCAN", "program": "dft", "energy_above_hull_meV_per_atom": 26, "magnetic_order": "ferromagnetic"}, "notes_on_the_results": {"notes": ["Spin–orbit coupling is added to the collinear state by second variation. In r²SCAN the spin moments within atomic spheres are Ni1 0.58, Ni2 0.66, Ni3 0.54, Zn −0.03 μB.", "The easiest direction comes out as b. Spins along c cost 0.0090 meV per magnetic atom more, and along a, the hardest, 0.0536. The barrier between the first two is K = 0.111 MJ/m³, to within about 0.102 from the k-points and how they are summed. K is too near its error, so which direction is easier isn't settled.", "In meV per magnetic atom, the energy along c less that along b is made of +0.0253 from spin–orbit coupling in second variation with smearing, −0.0165 from removing the smearing and +0.0002 from the dipolar fields between the atoms (without a sample's shape). Half the change in each element's spin–orbit energy is Ni +0.0275, Zn −0.0022. That splits what two elements cause together equally between them, and would add up to the first part if second order were exact. The shares leave out what removing the smearing adds, so they are at best a rough guide to which element causes the anisotropy.", "Orbital moments are means over a site's atoms, projected on orthogonalised (Löwdin) atomic orbitals, in second variation, and positive where parallel to the atom's spin.", "The anisotropy field 2|K|/M would be 0.59 T and the hardness 0.79, but no field, magnetic hardness or energy product is given as a value, since K's sign isn't settled.", "The dipolar part is summed over the spin density of the run without spin–orbit coupling. It leaves out each atom's field on itself, taking an atom to be all the points that lie nearest to it.", "In its projected form, r²SCAN sees the spin density only along the direction that is being tested, so a tilt of the spins away from that direction has no exchange field. Symmetry lets the spins cant when they lie along some of these directions. The projected form leaves out the energy of that canting, which can exceed the whole anisotropy, and reverse its sign.", "The finest k-mesh has 9,720 points. The directions' energies are summed on it by tetrahedra, which have no smearing but converge more slowly with the k-mesh. The density, the spin and orbital moments and the elements' shares have a Gaussian smearing of 0.1 eV. The PAW data and the cutoff, of 528 eV, are the defaults of the DFT code.", "The remaining notes are on the crystal's structure and ground state.", "Another structure of this formula, one from Alexandria in space group Cmmm, lies 9 meV per atom below the crystal."]}, "run_times": {"this_property": ["r²SCAN single point (12 atoms, 360 k-points, spin-polarised): 27 s on 8 vCPUs (Intel Xeon).", "NumPy and SciPy, dipolar sum over the spin density: 4 s on 8 vCPUs (Intel Xeon).", "r²SCAN single point with force-theorem magnetic anisotropy, continued from the converged state, 2 runs (12 atoms, 360 k-points, spin-polarised): 4.1 min (2,880-point k-mesh for the non-self-consistent bands) and 11 min (9,720-point k-mesh for the non-self-consistent bands) on 8 vCPUs (Intel Xeon).", "Together these used 2.1 vCPU-hours."]}}